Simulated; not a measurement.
{"formula": "CaMn3Cl8", "space_group": "R-3m", "property": "Bader charges", "method": {"name": "r²SCAN+U+rVV10 (U = 1.7 eV on Mn), with Bader's analysis of the density", "program": "our DFT code", "known_error": "In our tests on over 100 crystals, our DFT code's and VASP's mean charges of an element differed by 0.01 e in the median, and by about 0.3 e at most, in perchlorates, where our DFT code's match a calculation with all the electrons."}, "notes": ["A Bader charge is not an oxidation state: in a salt it's usually smaller, and in an alloy it also counts how the atoms share the space.", "Our own script averages the atoms' charges, and gives any maximum of the density on a bond between two like atoms of a non-metal or metalloid to those atoms.", "The remaining notes are on the crystal's structure and ground state.", "In our tests on five chlorides and bromides, the gap in r²SCAN with a U was up to 1.5 eV too narrow.", "r²SCAN+U+rVV10 can choose the wrong magnetic order, or give one to a crystal that really has none."], "caution": "The crystal's structure or ground state is in some doubt; see the notes after the results.", "structure": {"cell": {"a": 7.57, "c": 17.396}, "sites": [["Ca", "3a", 0, 0, 0], ["Mn", "9e", 0.5, 0, 0], ["Cl", "6c", 0, 0, 0.2538], ["Cl", "18h", 0.1576, 0.8424, 0.5862]], "relaxed_in": "r²SCAN+U+rVV10 (U = 1.7 eV on Mn)", "starting_structure": "a calculated one from the Alexandria database"}, "values": {"mean_charges_e": {"Ca": 1.58, "Mn": 1.45, "Cl": -0.74}, "mean_basin_volumes_Å3": {"Ca": 12.6, "Mn": 11.5, "Cl": 29.9}}, "ground_state": {"method": "r²SCAN+U+rVV10", "program": "our DFT code", "energy_above_hull_meV_per_atom": 20, "magnetic_order": "antiferromagnetic", "kind_of_order_is_decided_in_this_method": false}, "notes_on_the_results": {"notes": ["The remaining notes are on the crystal's structure and ground state.", "The crystal's relaxation began in space group C2/m with 12 atoms in the primitive cell, and ended within 0.03 Å of the higher symmetry of space group R-3m.", "The magnetic order is undecided, since the lowest states are too close to rank with confidence.", "The gap depends on the order: in r²SCAN+U+rVV10 and on the same k-points, another state, with a net moment of 15.0 μB per formula unit, has a gap that is 0.19 eV narrower."]}, "run_times": {"this_property": ["Our DFT code, r²SCAN+U+rVV10 single point with Bader charges (24 atoms, 72 k-points, spin-polarised): 60 s on 16 vCPUs (Intel Xeon)."]}}